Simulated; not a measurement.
{"series": "Core levels after adsorption of Mo(CO)6 on the bare nonpolar faces of hexagonal semiconductors", "what_changes": "the compound", "about": "These values are gathered from the members' own records, and the series may have further members that aren't given here. A pair of members is compared in the methods that have both. The methods disagree on it if two put it in opposite orders, each by more than any stated margin, and it's otherwise too close to tell if one is within that margin. Signs are counted likewise. A percentage is null where the mean size is within the margin. Agreement between methods doesn't show that they're right.", "quantities": [{"quantity": "Mo 3d5/2 binding energy from the clean face's vacuum level, in eV", "methods_and_checks": ["Plane-wave PAW DFT in VASP 6.6.1, as the difference of total energies with and without a core hole, corrected on a surface for the hole's periodic images. Each functional takes the same structure, which r²SCAN+rVV10 in our DFT code relaxed, mostly from a learned potential's proposal. Each element's binding energies are tied to one measured line, so the functionals' agreement on their size shows little, and it's their changes between members that test them. The runs have a frozen core, and on our test molecules r²SCAN's 2p shifts of Al, Si, P and S were on average 6 to 7% larger than all-electron PySCF's, by up to 0.6 eV, and some metals' were off by as large a share or more. A small shift whose initial- and final-state parts nearly cancel can be off by a larger one. A member with unlike atoms of an element gives the sort that its note names. Unless the quantity names an element, that atom can be of another element from one member to the next, as the one that binds comes first. Outside metals each face has its own zero, its vacuum level, so a change of binding energy between faces includes that of their potentials, and spectra wouldn't show it as it stands. Members can differ in their site and coverage, and their own records have the known errors."], "members": [{"member": "bare AlN(10-10)", "note": "", "r²SCAN": 232.3, "HSE06": 232.36, "PBEsol": 232.25}, {"member": "bare GaN(10-10)", "note": "", "r²SCAN": 233.96, "HSE06": 234.05, "PBEsol": 233.84}], "agreement": {"margin": 0.1, "all methods": {"on_each_member's_sign": {"agree": 2, "disagree": 0}, "on_each_pair's_order": {"agree": 1, "disagree": 0}}, "HSE06 against r²SCAN": {"on_each_member's_sign": {"agree": 2, "disagree": 0}, "on_each_pair's_order": {"agree": 1, "disagree": 0}, "mean_difference": 0.075, "mean_absolute_difference_as_percent_of_the_mean_size": 0.0, "mean_absolute_difference_in_changes_between_members_as_percent_of_their_mean_size": 1.8}, "PBEsol against r²SCAN": {"on_each_member's_sign": {"agree": 2, "disagree": 0}, "on_each_pair's_order": {"agree": 1, "disagree": 0}, "mean_difference": -0.085, "mean_absolute_difference_as_percent_of_the_mean_size": 0.0, "mean_absolute_difference_in_changes_between_members_as_percent_of_their_mean_size": 4.2}}}, {"quantity": "shift from free Mo(CO)6's Mo bonded to 6 C, in eV", "methods_and_checks": ["Plane-wave PAW DFT in VASP 6.6.1, as the difference of total energies with and without a core hole, corrected on a surface for the hole's periodic images. Each functional takes the same structure, which r²SCAN+rVV10 in our DFT code relaxed, mostly from a learned potential's proposal. Each element's binding energies are tied to one measured line, so the functionals' agreement on their size shows little, and it's their changes between members that test them. The runs have a frozen core, and on our test molecules r²SCAN's 2p shifts of Al, Si, P and S were on average 6 to 7% larger than all-electron PySCF's, by up to 0.6 eV, and some metals' were off by as large a share or more. A small shift whose initial- and final-state parts nearly cancel can be off by a larger one. A member with unlike atoms of an element gives the sort that its note names. Unless the quantity names an element, that atom can be of another element from one member to the next, as the one that binds comes first. Outside metals each face has its own zero, its vacuum level, so a change of binding energy between faces includes that of their potentials, and spectra wouldn't show it as it stands. Members can differ in their site and coverage, and their own records have the known errors."], "members": [{"member": "bare AlN(10-10)", "note": "", "r²SCAN": -2.55, "HSE06": -2.49, "PBEsol": -2.54}, {"member": "bare GaN(10-10)", "note": "", "r²SCAN": -0.89, "HSE06": -0.79, "PBEsol": -0.96}], "agreement": {"margin": 0.1, "all methods": {"on_each_member's_sign": {"agree": 2, "disagree": 0}, "on_each_pair's_order": {"agree": 1, "disagree": 0}}, "HSE06 against r²SCAN": {"on_each_member's_sign": {"agree": 2, "disagree": 0}, "on_each_pair's_order": {"agree": 1, "disagree": 0}, "mean_difference": 0.08, "mean_absolute_difference_as_percent_of_the_mean_size": 4.7, "mean_absolute_difference_in_changes_between_members_as_percent_of_their_mean_size": 2.4}, "PBEsol against r²SCAN": {"on_each_member's_sign": {"agree": 2, "disagree": 0}, "on_each_pair's_order": {"agree": 1, "disagree": 0}, "mean_difference": -0.03, "mean_absolute_difference_as_percent_of_the_mean_size": 2.3, "mean_absolute_difference_in_changes_between_members_as_percent_of_their_mean_size": 4.8}}}, {"quantity": "O 1s binding energy from the clean face's vacuum level, in eV", "methods_and_checks": ["Plane-wave PAW DFT in VASP 6.6.1, as the difference of total energies with and without a core hole, corrected on a surface for the hole's periodic images. Each functional takes the same structure, which r²SCAN+rVV10 in our DFT code relaxed, mostly from a learned potential's proposal. Each element's binding energies are tied to one measured line, so the functionals' agreement on their size shows little, and it's their changes between members that test them. The runs have a frozen core, and on our test molecules r²SCAN's 2p shifts of Al, Si, P and S were on average 6 to 7% larger than all-electron PySCF's, by up to 0.6 eV, and some metals' were off by as large a share or more. A small shift whose initial- and final-state parts nearly cancel can be off by a larger one. A member with unlike atoms of an element gives the sort that its note names. Unless the quantity names an element, that atom can be of another element from one member to the next, as the one that binds comes first. Outside metals each face has its own zero, its vacuum level, so a change of binding energy between faces includes that of their potentials, and spectra wouldn't show it as it stands. Members can differ in their site and coverage, and their own records have the known errors."], "members": [{"member": "bare AlN(10-10)", "note": "", "r²SCAN": 537.02, "HSE06": 536.95, "PBEsol": 537.08}, {"member": "bare GaN(10-10)", "note": "", "r²SCAN": 536.89, "HSE06": 536.82, "PBEsol": 536.97}], "agreement": {"margin": 0.1, "all methods": {"on_each_member's_sign": {"agree": 2, "disagree": 0}, "on_each_pair's_order": {"agree": 1, "disagree": 0}}, "HSE06 against r²SCAN": {"on_each_member's_sign": {"agree": 2, "disagree": 0}, "on_each_pair's_order": {"agree": 1, "disagree": 0}, "mean_difference": -0.07, "mean_absolute_difference_as_percent_of_the_mean_size": 0.0, "mean_absolute_difference_in_changes_between_members_as_percent_of_their_mean_size": 0.0}, "PBEsol against r²SCAN": {"on_each_member's_sign": {"agree": 2, "disagree": 0}, "on_each_pair's_order": {"agree": 1, "disagree": 0}, "mean_difference": 0.07, "mean_absolute_difference_as_percent_of_the_mean_size": 0.0, "mean_absolute_difference_in_changes_between_members_as_percent_of_their_mean_size": 15.4}}}, {"quantity": "shift from free Mo(CO)6's O bonded to C, in eV", "methods_and_checks": ["Plane-wave PAW DFT in VASP 6.6.1, as the difference of total energies with and without a core hole, corrected on a surface for the hole's periodic images. Each functional takes the same structure, which r²SCAN+rVV10 in our DFT code relaxed, mostly from a learned potential's proposal. Each element's binding energies are tied to one measured line, so the functionals' agreement on their size shows little, and it's their changes between members that test them. The runs have a frozen core, and on our test molecules r²SCAN's 2p shifts of Al, Si, P and S were on average 6 to 7% larger than all-electron PySCF's, by up to 0.6 eV, and some metals' were off by as large a share or more. A small shift whose initial- and final-state parts nearly cancel can be off by a larger one. A member with unlike atoms of an element gives the sort that its note names. Unless the quantity names an element, that atom can be of another element from one member to the next, as the one that binds comes first. Outside metals each face has its own zero, its vacuum level, so a change of binding energy between faces includes that of their potentials, and spectra wouldn't show it as it stands. Members can differ in their site and coverage, and their own records have the known errors."], "members": [{"member": "bare AlN(10-10)", "note": "", "r²SCAN": -2.77, "HSE06": -2.84, "PBEsol": -2.71}, {"member": "bare GaN(10-10)", "note": "", "r²SCAN": -2.9, "HSE06": -2.98, "PBEsol": -2.82}], "agreement": {"margin": 0.1, "all methods": {"on_each_member's_sign": {"agree": 2, "disagree": 0}, "on_each_pair's_order": {"agree": 1, "disagree": 0}}, "HSE06 against r²SCAN": {"on_each_member's_sign": {"agree": 2, "disagree": 0}, "on_each_pair's_order": {"agree": 1, "disagree": 0}, "mean_difference": -0.075, "mean_absolute_difference_as_percent_of_the_mean_size": 2.6, "mean_absolute_difference_in_changes_between_members_as_percent_of_their_mean_size": 7.7}, "PBEsol against r²SCAN": {"on_each_member's_sign": {"agree": 2, "disagree": 0}, "on_each_pair's_order": {"agree": 1, "disagree": 0}, "mean_difference": 0.07, "mean_absolute_difference_as_percent_of_the_mean_size": 2.5, "mean_absolute_difference_in_changes_between_members_as_percent_of_their_mean_size": 15.4}}}, {"quantity": "C 1s binding energy from the clean face's vacuum level, in eV", "methods_and_checks": ["Plane-wave PAW DFT in VASP 6.6.1, as the difference of total energies with and without a core hole, corrected on a surface for the hole's periodic images. Each functional takes the same structure, which r²SCAN+rVV10 in our DFT code relaxed, mostly from a learned potential's proposal. Each element's binding energies are tied to one measured line, so the functionals' agreement on their size shows little, and it's their changes between members that test them. The runs have a frozen core, and on our test molecules r²SCAN's 2p shifts of Al, Si, P and S were on average 6 to 7% larger than all-electron PySCF's, by up to 0.6 eV, and some metals' were off by as large a share or more. A small shift whose initial- and final-state parts nearly cancel can be off by a larger one. A member with unlike atoms of an element gives the sort that its note names. Unless the quantity names an element, that atom can be of another element from one member to the next, as the one that binds comes first. Outside metals each face has its own zero, its vacuum level, so a change of binding energy between faces includes that of their potentials, and spectra wouldn't show it as it stands. Members can differ in their site and coverage, and their own records have the known errors."], "members": [{"member": "bare AlN(10-10)", "note": "At least one line's energy was slow to settle, probably as electrons drifted into a level that the hole pulls down, so every functional's value may include some or all of that transfer.", "r²SCAN": 291.01, "HSE06": 291.27, "PBEsol": 291.1}, {"member": "bare GaN(10-10)", "note": "Its energy was slow to settle, probably as electrons drifted into a level that the hole pulls down, so every functional's value may include some or all of that transfer.", "r²SCAN": 291.73, "HSE06": 292.02, "PBEsol": 291.78}], "agreement": {"margin": 0.1, "all methods": {"on_each_member's_sign": {"agree": 2, "disagree": 0}, "on_each_pair's_order": {"agree": 1, "disagree": 0}}, "HSE06 against r²SCAN": {"on_each_member's_sign": {"agree": 2, "disagree": 0}, "on_each_pair's_order": {"agree": 1, "disagree": 0}, "mean_difference": 0.275, "mean_absolute_difference_as_percent_of_the_mean_size": 0.1, "mean_absolute_difference_in_changes_between_members_as_percent_of_their_mean_size": 4.2}, "PBEsol against r²SCAN": {"on_each_member's_sign": {"agree": 2, "disagree": 0}, "on_each_pair's_order": {"agree": 1, "disagree": 0}, "mean_difference": 0.07, "mean_absolute_difference_as_percent_of_the_mean_size": 0.0, "mean_absolute_difference_in_changes_between_members_as_percent_of_their_mean_size": 5.6}}}, {"quantity": "shift from free Mo(CO)6's C bonded to O and Mo, in eV", "methods_and_checks": ["Plane-wave PAW DFT in VASP 6.6.1, as the difference of total energies with and without a core hole, corrected on a surface for the hole's periodic images. Each functional takes the same structure, which r²SCAN+rVV10 in our DFT code relaxed, mostly from a learned potential's proposal. Each element's binding energies are tied to one measured line, so the functionals' agreement on their size shows little, and it's their changes between members that test them. The runs have a frozen core, and on our test molecules r²SCAN's 2p shifts of Al, Si, P and S were on average 6 to 7% larger than all-electron PySCF's, by up to 0.6 eV, and some metals' were off by as large a share or more. A small shift whose initial- and final-state parts nearly cancel can be off by a larger one. A member with unlike atoms of an element gives the sort that its note names. Unless the quantity names an element, that atom can be of another element from one member to the next, as the one that binds comes first. Outside metals each face has its own zero, its vacuum level, so a change of binding energy between faces includes that of their potentials, and spectra wouldn't show it as it stands. Members can differ in their site and coverage, and their own records have the known errors."], "members": [{"member": "bare AlN(10-10)", "note": "At least one line's energy was slow to settle, probably as electrons drifted into a level that the hole pulls down, so every functional's value may include some or all of that transfer.", "r²SCAN": -2.39, "HSE06": -2.49, "PBEsol": -2.3}, {"member": "bare GaN(10-10)", "note": "Its energy was slow to settle, probably as electrons drifted into a level that the hole pulls down, so every functional's value may include some or all of that transfer.", "r²SCAN": -1.67, "HSE06": -1.75, "PBEsol": -1.62}], "agreement": {"margin": 0.1, "all methods": {"on_each_member's_sign": {"agree": 2, "disagree": 0}, "on_each_pair's_order": {"agree": 1, "disagree": 0}}, "HSE06 against r²SCAN": {"on_each_member's_sign": {"agree": 2, "disagree": 0}, "on_each_pair's_order": {"agree": 1, "disagree": 0}, "mean_difference": -0.09, "mean_absolute_difference_as_percent_of_the_mean_size": 4.4, "mean_absolute_difference_in_changes_between_members_as_percent_of_their_mean_size": 2.8}, "PBEsol against r²SCAN": {"on_each_member's_sign": {"agree": 2, "disagree": 0}, "on_each_pair's_order": {"agree": 1, "disagree": 0}, "mean_difference": 0.07, "mean_absolute_difference_as_percent_of_the_mean_size": 3.4, "mean_absolute_difference_in_changes_between_members_as_percent_of_their_mean_size": 5.6}}}, {"quantity": "shift from the substrate's own line, of a surface atom that the species has changed, in eV", "methods_and_checks": ["Plane-wave PAW DFT in VASP 6.6.1, as the difference of total energies with and without a core hole, corrected on a surface for the hole's periodic images. Each functional takes the same structure, which r²SCAN+rVV10 in our DFT code relaxed, mostly from a learned potential's proposal. Each element's binding energies are tied to one measured line, so the functionals' agreement on their size shows little, and it's their changes between members that test them. The runs have a frozen core, and on our test molecules r²SCAN's 2p shifts of Al, Si, P and S were on average 6 to 7% larger than all-electron PySCF's, by up to 0.6 eV, and some metals' were off by as large a share or more. A small shift whose initial- and final-state parts nearly cancel can be off by a larger one. A member with unlike atoms of an element gives the sort that its note names. Unless the quantity names an element, that atom can be of another element from one member to the next, as the one that binds comes first. Outside metals each face has its own zero, its vacuum level, so a change of binding energy between faces includes that of their potentials, and spectra wouldn't show it as it stands. Members can differ in their site and coverage, and their own records have the known errors."], "members": [{"member": "bare AlN(10-10)", "note": "2p3/2 of surface Al bonded to 3 N, and to O of the species; the mean of 1 at 0.06 and 3 at 1.33 in r²SCAN; its sort is unchecked against measurements", "r²SCAN": 1.01, "HSE06": 1.05, "PBEsol": 0.96}, {"member": "bare GaN(10-10)", "note": "2p3/2 of surface Ga bonded to 3 N, and to O of the species; its sort is unchecked against measurements", "r²SCAN": 0.43, "HSE06": 0.48, "PBEsol": 0.39}], "agreement": {"margin": 0.1, "all methods": {"on_each_member's_sign": {"agree": 2, "disagree": 0}, "on_each_pair's_order": {"agree": 1, "disagree": 0}}, "HSE06 against r²SCAN": {"on_each_member's_sign": {"agree": 2, "disagree": 0}, "on_each_pair's_order": {"agree": 1, "disagree": 0}, "mean_difference": 0.045, "mean_absolute_difference_as_percent_of_the_mean_size": 6.3, "mean_absolute_difference_in_changes_between_members_as_percent_of_their_mean_size": 1.7}, "PBEsol against r²SCAN": {"on_each_member's_sign": {"agree": 2, "disagree": 0}, "on_each_pair's_order": {"agree": 1, "disagree": 0}, "mean_difference": -0.045, "mean_absolute_difference_as_percent_of_the_mean_size": 6.3, "mean_absolute_difference_in_changes_between_members_as_percent_of_their_mean_size": 1.7}}}]}